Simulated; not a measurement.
{"step": "Al(CH3CH(CH2)CH3)3Br* + ScBr2* → Al(CH3CH(CH2)CH3)2Br* + Sc(CH3CH(CH2)CH3)Br2*", "abbreviations": {"CH3CH(CH2)CH3": "isobutyl, C4H9"}, "face": "Al₃Sc(111)", "about": "Part of a network of reactions for the thermal atomic layer deposition of Al3Sc on itself. The slab was cut from the crystal at rev-vdW-DF2's lattice (a = 4.094 Å), and is 7.3 Å thick, with its lowest 50% of atoms held and Al and Sc outermost. In rev-vdW-DF2 it had the lowest surface energy of 9 endings of 5 low-index faces that aren't polar, each in its smallest cell, at chemical potentials midway between those of the film's equilibria with its two neighbouring solids. In rev-vdW-DF2's tests of this slab with Cl, CO and an adatom, a finer k-mesh than the energies' moved an energy of adsorption by up to 0.03 eV (2.3%), a wider cell (where the site was the same) by 0.04 eV (2.8%), and more held layers by 0.11 eV (7.6%), where the percentages are of those energies' mean size.", "method": "Plane-wave PAW DFT in our DFT code. rev-vdW-DF2 made the structures and vibrations, from starts that learned potentials proposed, and r²SCAN+rVV10, optB88-vdW and RPBE are single points on those structures. optB88-vdW is close kin to rev-vdW-DF2, so their agreement shows little, and RPBE has no dispersion, so it binds large fragments too weakly. A star marks what is adsorbed. Each fragment is alone in its cell on a clean face, where a film that grows is crowded and rough. Energies are electronic, with no zero-point energy unless they say so. The slab is Al84Sc28, with its lowest 56 atoms held, in a cell of 2.03 nm² by 27.5 Å, with a dipole correction. Its k-mesh is 2×2 shifted for structures and 2×2 shifted for energies, which are extrapolated from a Gaussian smearing of 0.2 eV. Each energy had a search for lower electronic states. rev-vdW-DF2's also tested for a magnet, and the other methods have spin only where it found one. Wavenumbers are with the slab held still, so by the reduced mass the stretch of a bond to one of its atoms is too low, by up to about half where that atom is much the lighter. Reactants and products are each at their lowest found, and apart, from runs that aren't among those timed here. Atoms count as bonded within 1.22 times the sum of their covalent radii plus 0.1 Å, and hollows of different stacking aren't told apart.", "search": "The learned potential PET-MAD began 36 scans and 80 guesses with the bonds half made, and refined the lowest, which it also tried at 24 other places. Another learned potential climbed from 32 copies of the lowest tops. DFT tried 2 of the lowest paths, and a lower one may exist. Moves between sites and conformers are taken to be faster than the step. One calculator jumped between all these structures, which is the likely cause of any warning on its trajectory's energy.", "known_errors": ["Against 15 barriers of small molecules on Ru, Rh, Ir and NiAl, derived from measurements (three are those of functionals that match molecular beams, one of them RPBE), the mean absolute error was 0.41 eV (46% of the mean size) in rev-vdW-DF2, 0.50 (55%) in r²SCAN+rVV10, 0.35 (39%) in optB88-vdW and 0.16 (18%) in RPBE. On average rev-vdW-DF2 put the 7 from the gas 0.56 eV (77%) too low, the 5 splittings on the surface 0.29 eV (31%) too low and the 3 recombinations 0.28 eV (22%) too high. In rev-vdW-DF2, 29 differences between them of over 0.2 eV (0.87 on average) were 58% off, and 86% had the right sign. So rev-vdW-DF2 missed our pass mark (0.2 eV and 25%, with differences under 50% off and 85% right in sign). RPBE met it. Trends between faces are barely tested. No measured case had a halogen, a precursor or a large ligand, or was on Mo or a silicide.", "In all 26 whole reactions that were checked against tabulated enthalpies (of metal halides, carbonyls and RuO₄), all four methods put the way from the gaseous precursor to the film too far uphill, by a mean 1.6 to 1.9 eV a molecule (47% to 57% of the mean size). Their spread doesn't show this error, and how it's shared among the steps is unknown.", "A random 162 steps were searched again on PET-MAD alone, about three times as hard and from another seed. In rev-vdW-DF2 its top was over 0.1 eV lower (about 14% of a typical barrier) in 24, and that much higher in 11. Only 10 of the lower ones were converged saddles that lead to the products, and those were at most 0.5 eV lower.", "As a test of the program alone, VASP made r²SCAN+rVV10 single points on the same structures for 1099 steps of smaller fragments without spin. Its barriers differed from our DFT code's by a mean 0.004 eV (0.6% of their mean size), and by at most 0.03."], "outcome": "The top is a saddle that was converged on DFT's forces, with a negative curvature along its mode. DFT relaxations from its two sides gave the structures before and after it. Those could stop at 0.05 eV/Å, so either may be a shelf and no true minimum. It's the highest point of a path of several stages, not all of which DFT followed.", "top_above_the_reactants_eV": {"rev-vdW-DF2": 0.63, "r²SCAN+rVV10": 0.65, "optB88-vdW": 0.58, "RPBE": 0.23, "range": "0.42 eV, 80% of their mean size (0.07 eV without RPBE)"}, "reaction_energy_eV": {"rev-vdW-DF2": -0.78, "r²SCAN+rVV10": -0.85, "optB88-vdW": -0.73, "RPBE": -0.82, "range": "0.12 eV, 15% of their mean size (0.12 eV without RPBE)", "signs": "agree"}, "rates": {"about": "By transition-state theory, at kT/h over the highest in free energy of the top and the two sides, with no tunnelling, diffusion or count of equivalent paths. Where two fragments meet, a constant is per site, and is to be multiplied by both coverages. The adsorbate's atoms vibrate harmonically on a rigid slab, with imaginary modes and those under 50 cm⁻¹ raised to that, which understates the entropy of what is loosely bound.", "°C": [200, 300, 400], "forward": {"rev-vdW-DF2_zero_point_change_to_the_top_eV": -0.01, "rev-vdW-DF2_prefactor_over_the_top_at_300_°C_per_s": "1.6e+13", "log10_rate_constant_per_s": {"rev-vdW-DF2": [6.5, 7.8, 8.6], "r²SCAN+rVV10": [6.3, 7.6, 8.5], "optB88-vdW": [7.1, 8.2, 9.0], "RPBE": [10.8, 11.3, 11.6], "range": [4.5, 3.7, 3.1], "range_without_RPBE": [0.8, 0.6, 0.5]}}, "backward": {"rev-vdW-DF2_zero_point_change_to_the_top_eV": 0.01, "rev-vdW-DF2_prefactor_over_the_top_at_300_°C_per_s": "1.9e+13", "log10_rate_constant_per_s": {"rev-vdW-DF2": [-1.9, 0.8, 2.6], "r²SCAN+rVV10": [-2.9, 0.0, 2.0], "optB88-vdW": [-0.8, 1.7, 3.5], "RPBE": [2.0, 4.0, 5.4], "range": [4.9, 4.0, 3.4], "range_without_RPBE": [2.1, 1.7, 1.5]}}}, "in_rev-vdW-DF2": {"apart": {"Al(CH3CH(CH2)CH3)3Br*": "Br to 1 Al and 1 Sc; C to 1 Sc; H to 1 Sc", "ScBr2*": "Sc to 3 Al and 2 Sc; Br to 1 Sc (×2)", "Al(CH3CH(CH2)CH3)2Br*": "Al to 2 Al and 1 Sc; Br to 1 Sc", "Sc(CH3CH(CH2)CH3)Br2*": "Sc to 3 Al and 1 Sc; Br to 1 Sc (×2); C to 1 Sc; H to 1 Sc"}, "along_the_path": {"before": {"eV_against_the_top_on_the_structures_mesh": -0.81, "parting_Al1–C3_Å": 2.08, "forming_C3–Sc42_Å": 2.53, "bonded": "Br to 1 Al and 1 Sc; Sc to 3 Al and 1 Sc; Br to 1 Sc (×2)"}, "top": {"eV_against_the_top_on_the_structures_mesh": 0.0, "parting_Al1–C3_Å": 3.32, "forming_C3–Sc42_Å": 2.27, "bonded": "Br to 1 Sc (×3); Sc to 3 Al and 1 Sc"}, "after": {"eV_against_the_top_on_the_structures_mesh": -0.15, "parting_Al1–C3_Å": 5.01, "forming_C3–Sc42_Å": 2.18, "bonded": "Br to 1 Sc (×3); Sc to 3 Al"}}, "at_the_top": {"bonds_to_the_slab_Å": {"Br2–Sc(s)": [2.88], "Sc42–Al(s)": [2.87, 2.9, 3.03], "Sc42–Sc(s)": [3.68], "Br43–Sc(s)": [2.8], "Br44–Sc(s)": [2.73]}, "own_bonds_Å": {"Al1–Br2": 2.41, "C3–C6": 1.53, "C6–C8": 1.53, "C6–C12": 1.54, "Al1–C16": 1.97, "C16–C19": 1.54, "C19–C21": 1.53, "C19–C25": 1.53, "Al1–C29": 1.97, "C29–C32": 1.54, "C32–C34": 1.53, "C32–C38": 1.53, "C3–Sc42": 2.27, "Sc42–Br43": 2.66, "Sc42–Br44": 2.65}, "bader_charge_e": -0.57, "bader_charges_e": {"Al1": 2.13, "Br2": -0.8, "C3": -0.43, "C6": 0.08, "C8": -0.02, "C12": 0.02, "C16": -0.69, "C19": 0.1, "C21": 0.02, "C25": 0.03, "C29": -0.7, "C32": 0.08, "C34": 0.02, "C38": 0.01, "Sc42": 1.54, "Br43": -0.71, "Br44": -0.69}, "work_function_eV": {"clean": 4.43, "with_it": 4.06}, "d_band_centre_of_the_bonded_atoms_when_clean_eV": 1.96, "largest_move_of_a_slab_atom_Å": 0.32, "wavenumbers_cm-1": "50i 18 26 32 34 38 41 45 49 52 56 67 70 72 75 82 91 96 105 107 112 121 132 140 150 165 199 214 228 234 236 241 250 266 268 293 303 333 338 365 372 381 396 403 461 485 511 527 626 658 681 794 796 799 844 896 897 905 910 922 935 941 950 956 960 989 1013 1023 1042 1093 1136 1139 1150 1160 1163 1166 1183 1194 1294 1295 1300 1302 1303 1304 1318 1337 1345 1349 1358 1363 1368 1376 1385 1417 1418 1427 1429 1438 1438 1439 1443 1449 1450 1454 1465 2776 2791 2838 2859 2861 2873 2885 2891 2913 2918 2922 2923 2929 2931 2940 2964 2971 2974 2986 2989 2994 2996 3001 3002 3005 3007 3013", "structure_Å": "Al1 0.00 0.00 4.13; Br2 1.83 -0.70 2.73; C3 -0.98 3.10 3.43; H4 -0.25 3.26 4.24; H5 -0.72 2.15 2.89; C6 -2.42 3.11 3.95; H7 -2.71 4.17 4.12; C8 -3.38 2.55 2.91; H9 -4.41 2.45 3.28; H10 -3.44 3.26 2.05; H11 -3.06 1.55 2.56; C12 -2.61 2.41 5.31; H13 -2.39 1.34 5.24; H14 -1.94 2.84 6.07; H15 -3.65 2.52 5.67; C16 0.65 0.20 5.98; H17 -0.26 0.23 6.62; H18 1.05 -0.83 6.11; C19 1.69 1.20 6.50; H20 2.11 0.78 7.43; C21 2.86 1.40 5.53; H22 3.63 2.05 5.97; H23 2.52 1.87 4.59; H24 3.34 0.44 5.26; C25 1.07 2.55 6.87; H26 0.66 3.05 5.98; H27 1.82 3.22 7.31; H28 0.25 2.43 7.59; C29 -1.66 -0.89 3.55; H30 -1.54 -1.13 2.47; H31 -2.53 -0.21 3.60; C32 -1.99 -2.19 4.31; H33 -2.19 -1.93 5.37; C34 -3.26 -2.84 3.75; H35 -3.54 -3.74 4.32; H36 -3.08 -3.15 2.70; H37 -4.11 -2.14 3.75; C38 -0.83 -3.19 4.27; H39 0.08 -2.79 4.76; H40 -1.09 -4.12 4.79; H41 -0.56 -3.44 3.23; Sc42 -0.37 4.87 2.14; Br43 -1.38 7.23 2.81; Br44 2.20 4.61 2.72; Sc(s) 1.56 -1.44 -0.04; Sc(s) 2.59 4.25 0.04; Al(s) -2.36 5.14 -0.13; Al(s) 0.54 6.20 -0.26; Al(s) -0.09 3.17 -0.15; Sc(s) -1.69 7.93 0.12"}}, "notes": ["Whatever has over nine atoms other than H is in a wider cell than the rest. Each energy is taken against its own cell's clean slab."], "run_times": ["a search for a fragment's poses with the learned potential PET-MAD (153 atoms): 1,938 s on 16 vCPUs (Intel Xeon).", "a search for a step's saddles with the learned potential PET-MAD (156 atoms): 6,756 s on 16 vCPUs (AMD EPYC).", "rev-vdW-DF2 search for a saddle and its ends in our DFT code, with the learned potential PET-MAD choosing the steps (156 atoms): 1,275 s on 16 vCPUs (AMD EPYC).", "rev-vdW-DF2 relaxation of a slab in our DFT code (112 atoms): 53 s on 16 vCPUs (AMD EPYC).", "rev-vdW-DF2 single point on a slab in our DFT code, with a search for lower electronic states, 3 runs (112 to 156 atoms): 47 to 405 s each on 16 vCPUs (AMD EPYC, Intel Xeon).", "r²SCAN+rVV10 single point on a slab in our DFT code, with a search for lower electronic states, 2 runs (112 to 156 atoms): 148 to 153 s each on 16 vCPUs (AMD EPYC).", "optB88-vdW single point on a slab in our DFT code, with a search for lower electronic states, 2 runs (112 to 156 atoms): 37 to 168 s each on 16 vCPUs (AMD EPYC, Intel Xeon).", "RPBE single point on a slab in our DFT code, with a search for lower electronic states, 2 runs (112 to 156 atoms): 37 to 50 s each on 16 vCPUs (AMD EPYC).", "searches for saddles and their ends with a learned potential, and not DFT (156 atoms): 30 s on one shared H100.", "rev-vdW-DF2 force constants of an adsorbate by finite differences in our DFT code, 8 runs (156 atoms): 809 to 2,886 s each on 16 vCPUs (AMD EPYC, Intel Xeon)."]}